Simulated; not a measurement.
{"formula": "SrGaO(BO3)", "space_group": "Pbam", "property": "point defect", "of": {"defect": "O vacancy", "site": ["O", "8i", 0.0105, 0.2309, 0.2956]}, "method": {"name": "HSE06 supercell at one k-point, with the atoms held where r²SCAN left them after a search in PBEsol, and corrected for its size", "program": "VASP 6.6.1, with our DFT code for the band gap and the permittivities, and pydefect 0.10.1 for the correction", "known_error": "Seven anion vacancies' levels were 0.5 eV from measured ones on average."}, "notes": ["Only the nearest neighbours are listed, so longer bonds may be left out.", "The remaining notes are on the crystal's structure and ground state.", "The gap in r²SCAN is typically 20 to 30% too narrow, by our tests."], "caution": "Some of these results are doubtful; see the notes after them.", "structure": {"cell": {"a": 9.036, "b": 15.44, "c": 5.912}, "sites": [["Sr", "4g", 0.0726, 0.121, 0], ["Sr", "4h", 0.2138, 0.9796, 0.5], ["Ga", "8i", 0.0379, 0.6536, 0.2493], ["B", "4g", 0.2063, 0.425, 0], ["B", "4h", 0.0178, 0.1873, 0.5], ["O", "4g", 0.1547, 0.6454, 0], ["O", "4g", 0.1614, 0.9674, 0], ["O", "4h", 0.0294, 0.0993, 0.5], ["O", "4h", 0.1229, 0.6078, 0.5], ["O", "8i", 0.0105, 0.2309, 0.2956], ["O", "8i", 0.1406, 0.4034, 0.2037]], "relaxed_in": "r²SCAN", "starting_structure": "a calculated one from the Materials Project"}, "values": {"host_band_gap_eV": 5.6, "stable_charges": [2, 0], "further_charges_may_be_stable": true, "transition_levels": [{"charges": "+2/0", "above_valence_band_eV": 3.35, "below_conduction_band_eV": 2.25}]}, "ground_state": {"method": "r²SCAN", "program": "our DFT code", "energy_above_hull_meV_per_atom": 5, "magnetic_order": "none"}, "notes_on_the_results": {"notes": ["By its imaginary polar vibration the perfect crystal would distort at 0 K, and these numbers are for the undistorted form.", "Charges from +2 to 0 were calculated, in a supercell of 112 atoms whose images lie 10.8 Å apart. There, at one mean-value k-point, away from Γ, VASP relaxed eight defect structures with PBEsol, and then, with r²SCAN, the best at each charge that the defect held. A relaxation stops, often at its first step in the second functional, once it is predicted to gain under 4 meV more in the first or 8 meV in the second, and that gain is counted. One that runs out of steps may have up to 50 meV left. The size correction (after Kumagai and Oba) uses a static permittivity taken as 6 to 81 by axis. In our DFT code's perturbation theory with r²SCAN a polar vibration is imaginary, at 30i cm⁻¹, so the crystal has no static permittivity of its own, and that vibration is taken as real and very soft. Of three sites it is on the one that is lowest at a charge of +2, by 0.30 and 1.84 eV in PBEsol. Its other charges were started only there, and on another site its levels may differ. Of the eight sites that O has, only three were calculated.", "VASP then ran HSE06 on three of the defect's structures and on the perfect cell, with the atoms held. Those are the states that were stable in r²SCAN or might become so, and the hybrid hasn't tested any other charge. The valence-band top is the perfect cell's highest level, moved by r²SCAN's step from its k-point to the true top, and the gap of 5.6 eV is HSE06's by our DFT code.", "As the Fermi level rises through the gap, the defect's charge goes from +2 to 0. (+2/0) lies 3.35 eV above the valence-band top and 2.25 eV below the conduction-band bottom. It takes more than one electron at once (negative U), and there the charge +1 lies 0.93 eV higher. No negative state was found to be stable in the gap.", "Counting from the valence-band top, the study from r²SCAN's energies, in the same gap, has (+2/0) at 3.30 eV.", "At a charge of +2, one Ga atom nearby moves 1.3 Å away from the site, and then has 4 O at 1.80 to 1.98 Å. At a charge of 0, its nearest B (at first 1.38 Å away) moves about 0.2 Å inwards.", "No run was made at a negative charge, since the search stops where PBEsol shows no level of the defect's own for more electrons, so such a state isn't ruled out.", "HSE06 often makes so wide a gap too narrow, by a few tenths of an eV or, in the widest, by over 2 eV, so levels may lie further from one edge or both than is given, and one just inside the true gap may be missed.", "The remaining notes are on the crystal's structure and ground state.", "The crystal's relaxation began in space group P2_12_12 with 56 atoms in the primitive cell, and ended within 0.03 Å of the higher symmetry of space group Pbam.", "The crystal lies 5 meV per atom above another structure of this formula, a measured one (COD 1511162) in space group Pccn."]}, "run_times": {"this_property": ["Our DFT code, r²SCAN single point (56 atoms, 12 k-points): 23 s on 4 vCPUs (AMD EPYC).", "Our DFT code, r²SCAN single point (56 atoms, 60 k-points): 18 s on 16 vCPUs (AMD EPYC).", "Our DFT code, HSE06 single point (56 atoms, 8 k-points): 3.3 min on 32 vCPUs (Intel Xeon).", "Our DFT code, r²SCAN single point with band energies (56 atoms, 30 k-points, bands at 4 k-points): 41 s on 16 vCPUs (Intel Xeon).", "Our DFT code, r²SCAN DFPT Γ-point phonons, permittivity and Born charges with their ground state (56 atoms, 12 k-points, further k-points of its own for the field's response): 6.4 min on 16 vCPUs (Intel Xeon).", "pydefect, finite-size charge corrections, 10 runs: 3 to 5 s each on 4 vCPUs (AMD EPYC), summing to 36 s.", "Its runs, timed or not, include those on the perfect crystal, and the semilocal search for the defect's structures."]}}